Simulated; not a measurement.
{"formula": "CsGaZrBr6", "space_group": "P-31c", "property": "electric field gradients and quadrupole couplings", "method": {"name": "r²SCAN+rVV10", "program": "dft", "known_error": "In our tests on 74 crystals, 83 quadrupole couplings of various elements lay typically 10% from the measured ones, and within 25% four times in five, though small ones can be far off."}, "notes": ["The gradients are for atoms at rest. Vzz is the tensor's principal value of largest size. A coupling is the size of eQVzz/h, for the isotope's tabulated quadrupole moment Q (Stone, IAEA, INDC(NDS)-0833, 2021).", "The remaining notes are on the crystal's structure and ground state.", "The gap of a halide in r²SCAN+rVV10 is typically 25 to 35% too narrow, by our tests."], "caution": "Some of these results are doubtful; see the notes after them.", "structure": {"cell": {"a": 7.474, "c": 14.992}, "sites": [["Cs", "2b", 0, 0, 0], ["Ga", "2c", "1/3", "2/3", 0.25], ["Zr", "2d", "2/3", "1/3", 0.25], ["Br", "12i", 0.0379, 0.3876, 0.6482]], "relaxed_in": "r²SCAN+rVV10", "starting_structure": "a calculated one from the Alexandria database"}, "values": {"sites": {"Cs": {"Vzz_1e21_V_per_m2": -2.67, "asymmetry": 0.0, "isotope": "133Cs", "quadrupole_coupling_size_MHz": 0.222, "highest_NQR_line_MHz": 0.048}, "Ga": {"Vzz_1e21_V_per_m2": 0.65, "asymmetry": 0.0, "isotope": "69Ga", "quadrupole_coupling_size_MHz": 2.71, "highest_NQR_line_MHz": 1.35}, "Zr": {"Vzz_1e21_V_per_m2": -0.28, "asymmetry": 0.0, "isotope": "91Zr", "quadrupole_coupling_size_MHz": 1.21, "highest_NQR_line_MHz": 0.362}, "Br": {"Vzz_1e21_V_per_m2": 11.4, "asymmetry": 0.86, "Vzz_axis": "towards a neighbouring Zr", "isotope": "79Br", "quadrupole_coupling_size_MHz": 84.8, "highest_NQR_line_MHz": 47.3}}}, "ground_state": {"method": "r²SCAN+rVV10", "program": "dft", "energy_above_hull_meV_per_atom": 92, "magnetic_order": "none"}, "notes_on_the_results": {"notes": ["By Löwdin's projections, Br's p orbital along the axis of Vzz holds 1.71 electrons, and the two across it 1.82 each on average. These counts move charge from anions to cations, so they compare only between sites with like neighbours, and to about 0.03 electron. In our tests an imbalance of under 0.2 electron followed the gradient poorly.", "Where the asymmetry is near 1, Vzz's sign and axis say little."]}, "run_times": {"this_property": ["r²SCAN+rVV10 single point with electric field gradients (18 atoms, 75 k-points): 14 s on 16 vCPUs (Intel Xeon).", "r²SCAN+rVV10 single point (18 atoms, 75 k-points): 25 s on 16 vCPUs (Intel Xeon).", "Together these used 10 vCPU-minutes."]}}